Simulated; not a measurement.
{"formula": "CdAl2Te4", "space_group": "I-4", "property": "effective masses", "method": {"name": "r²SCAN+rVV10 without spin–orbit coupling or phonons, as the bare bands' conductivity masses, averaged over each edge's carriers at 300 K", "program": "The DFT code and BoltzTraP2 26.3.1", "known_error": "In our tests against HSE06 with spin–orbit coupling, r²SCAN's mean masses were 8% off for the electrons of 12 semiconductors and 13% off for the holes of nine, which were mostly too light."}, "notes": ["A carrier's mass is the harmonic mean over directions.", "The distance to the next band is the least at one k-point, among the states within 0.1 eV of the edge.", "Spin–orbit coupling on its heavy atoms can change the masses markedly.", "Spin–orbit coupling splits a degenerate valence top, and can make the holes' density-of-states mass lighter.", "The remaining notes are on the crystal's structure and ground state.", "The gap in r²SCAN+rVV10 is typically 20 to 30% too narrow, by our tests.", "With spin–orbit coupling a gap in r²SCAN+rVV10 is usually too narrow, so it needn't be nearer the real one than the gap without."], "values": {"electron_mass_mₑ": 0.29, "electron_masses_by_direction_mₑ": {"in the ab plane": 0.23, "along c": 0.58}, "electron_density_of_states_mass_mₑ": 0.46, "effective_density_of_conduction_states_at_300_K_per_cm3": 7.7e+18, "conduction_bottom_at": "Γ", "distance_to_the_next_conduction_band_eV": 0.27, "hole_mass_mₑ": 0.81, "hole_masses_by_direction_mₑ": {"in the ab plane": 0.85, "along c": 0.75}, "hole_density_of_states_mass_mₑ": 2.1, "effective_density_of_valence_states_at_300_K_per_cm3": 7.4e+19, "valence_top_at": "Γ", "distance_to_the_next_valence_band_eV": 0.0}, "structure": {"cell": {"a": 6.193, "c": 11.782}, "sites": [["Cd", "2a", 0, 0, 0], ["Al", "2b", 0, 0, 0.5], ["Al", "2c", 0, 0.5, 0.25], ["Te", "8g", 0.2261, 0.2455, 0.6378]], "relaxed_in": "r²SCAN+rVV10", "starting_structure": "a calculated one from the Materials Project"}, "ground_state": {"method": "r²SCAN+rVV10", "program": "dft", "energy_above_hull_meV_per_atom": 0, "magnetic_order": "none"}, "notes_on_the_results": {"notes": ["Two bands meet at the valence top."]}, "run_times": {"this_property": ["r²SCAN+rVV10 single point with band energies (7 atoms, 4×4×4 k-mesh, bands at 39 k-points): 15 s on 4 vCPUs (AMD EPYC).", "r²SCAN+rVV10 single point with band energies, 5 runs (7 atoms, 4×4×4 k-mesh): from 8 s to 17 s (both of those: bands at 320 k-points) on 16 vCPUs (AMD EPYC), summing to 62 s.", "BoltzTraP2, band interpolation and Boltzmann transport (7 atoms, 7 bands, 798 irreducible k-points): 22 s on 4 vCPUs (AMD EPYC).", "Together these used 19 vCPU-minutes."]}}